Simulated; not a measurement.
{"formula": "Ti2Ge3Si", "space_group": "C222_1", "property": "relaxed structure and formation energy", "method": {"name": "r²SCAN", "program": "dft", "known_error": "On alloys and other crystals with few anions or none in our tests, it missed measured formation enthalpies by 0.05 eV per atom and volumes by 1.5% on average. Its competing phases and elements may have used one too. Put on one zero, their energies agreed within 0.13 meV per atom in nine of ten, but about one magnetic run in fifty ended in another state."}, "notes": ["A learned potential took the relaxation's first steps, and DFT finished it. No distortion of lower symmetry was looked for, except any that an order of spins or orbitals brings, so the crystal may be unstable against one.", "The hull is built from a list of measured and predicted phases of these elements, in the same method. Most of those were relaxed by a learned potential and then loosely by DFT, which in a few left the potential's cell as it was.", "In our tests the cohesive energies of 22 transition metals missed by 0.4 eV per atom on average, and a compound carries its elements' errors in proportion.", "The states at the Fermi level are averaged over about 0.1 eV.", "A label such as Ti1 counts that element's sites, in the structure's order.", "The formation energy is relative to ω-Ti (lower in r²SCAN than its usual form), diamond Ge and diamond Si.", "Our list of phases has no other structure of this formula, so none was compared."], "structure": {"cell": {"a": 4.967, "b": 8.526, "c": 8.701}, "sites": [["Ti", "4a", 0.2468, 0, 0], ["Ti", "4b", 0, 0.2484, 0.25], ["Ge", "4b", 0, 0.5824, 0.25], ["Ge", "8c", 0.2443, 0.1661, 0.5032], ["Si", "4b", 0, 0.9156, 0.25]], "relaxed_in": "r²SCAN", "before_relaxation": {"source": "an ordered model of a disordered alloy, made by putting other elements into a structure from the Materials Project or the Crystallography Open Database and relaxing it with the learned potential PET-OMat", "space_group": "C222_1", "cell": {"a": 5.009, "b": 8.563, "c": 8.767}, "sites": [["Ti", "4a", 0.2443, 0, 0], ["Ti", "4b", 0, 0.2485, 0.25], ["Ge", "4b", 0, 0.582, 0.25], ["Ge", "8c", 0.2447, 0.1673, 0.5029], ["Si", "4b", 0, 0.9169, 0.25]]}}, "values": {"formation_energy_eV_per_atom": -0.41, "energy_above_hull_meV_per_atom": 77, "cohesive_energy_eV_per_atom": 4.69, "band_gap_eV": 0.0, "states_at_fermi_level_per_eV_per_atom": 0.35, "unenhanced_sommerfeld_coefficient_mJ_per_K2_per_mol_of_atoms": 0.83, "density_g_per_cm3": 6.16, "volume_Å3_per_atom": 15.35, "magnetic_order": "none", "dimensions_of_bonding": 3, "is_polar": false, "nearest_neighbours_Å": {"Ge–Si": 2.56, "Ti–Ge": 2.6, "Ti–Si": 2.6}, "neighbours": {"Ti1": "2 Si at 2.60 Å, 8 Ge at 2.61 to 2.90 Å and 4 Ti (2 at 3.27 and 2 at 3.30 Å)", "Ti2": "7 Ge at 2.60 to 2.86 Å, 3 Si (1 at 2.84 and 2 at 2.86 Å) and 4 Ti (2 at 3.27 and 2 at 3.30 Å)", "Ge1": "5 Ti (2 at 2.61, 1 at 2.85 and 2 at 2.86 Å), 2 Ge at 2.64 Å and 3 Si (1 at 2.84 and 2 at 2.86 Å)", "Ge2": "1 Si at 2.56 Å, 5 Ti at 2.60 to 2.90 Å and 4 Ge (1 at 2.64, 1 at 2.83 and 2 at 2.87 Å)", "Si": "5 Ge (2 at 2.56, 1 at 2.84 and 2 at 2.86 Å) and 5 Ti (2 at 2.60, 1 at 2.84 and 2 at 2.86 Å)"}, "lowest_mixture_of_other_formulas": [{"formula": "Ge", "share_of_atoms": 0.367}, {"formula": "TiSi", "space_group": "Pnma", "share_of_atoms": 0.333, "formation_energy_eV_per_atom": -0.796, "structure_is_from": "the Materials Project"}, {"formula": "Ti5Ge4", "space_group": "Pnma", "share_of_atoms": 0.3, "formation_energy_eV_per_atom": -0.737, "structure_is_from": "the Materials Project"}], "energy_above_that_mixture_meV_per_atom": 77}, "notes_on_the_results": {"notes": ["No lower state came from starting with parallel spins."]}, "run_times": {"relaxation_and_ground_state": ["The learned potential PET-MAD, first guess at the structure, which DFT may not use (12 atoms): 11 s on 4 vCPUs (AMD EPYC).", "r²SCAN single point, 4 runs (12 atoms): from 10 s (48 k-points, spin-polarised) to 23 s (180 k-points, spin-polarised, light settings) on 4 vCPUs (AMD EPYC), summing to 67 s.", "r²SCAN single point (12 atoms, 500 k-points): 11 s on 16 vCPUs (AMD EPYC).", "r²SCAN relaxation, 2 runs (12 atoms): 16 s (216 k-points, 6 steps) and 33 s (500 k-points, 7 steps) on 16 vCPUs.", "r²SCAN single point with band energies (12 atoms, 256 k-points, bands at 200 k-points): 17 s on 16 vCPUs (AMD EPYC).", "Together these used 26 vCPU-minutes."]}}